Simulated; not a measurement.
{"formula": "CsK2WF6", "space_group": "P2_1/c", "property": "orbital make-up of the electronic states", "method": {"name": "r²SCAN+U (U = 3 eV on W), with Löwdin's projections of the states", "program": "our DFT code", "known_error": "In our tests on eleven compounds of Cr to Ni, VASP's U, which acts on other orbitals than our DFT code's, gave the d states 1 to 9 points more of the valence edge, in one made the lowest empty state another band's, and moved the d states' centre up by up to 0.4 eV and the anion's p down by up to 0.6 in the five where those were compared, while another choice of orbitals often changes a share by 10 to 60% of itself."}, "notes": ["Our DFT code projects the states on free atoms' orbitals, made orthogonal by Löwdin's method, and our own script averages over energy, so counts and shares are approximate.", "A shell's centre is the mean energy of the middle 80% of its filled states, over all its element's atoms, and its marks are the means around their 10% and 90% points. Its count includes its share of the bonds, so a formally empty shell has one too.", "What a shell has below the lowest energy that is counted, as in the 2s bands of N, O and F, is left out, so its count can be short.", "Energies are from the valence-band top, and states are counted down to −12 eV, or −17 for Cs 5p and K 3p. A shell may have gaps between its marks, so its centre is a mean and needn't be a level. Weight in a distant band can pull a mark far out, and the centre too.", "The U lowers the filled states of the shell that it acts on and raises the empty ones, so these figures depend on its size.", "The shares of the highest filled and the lowest empty state are means over any states that are degenerate with them. Those within 0.3 eV can differ, since a flatter band nearby can outweigh that state.", "The empty d shell of Cs isn't projected on, so the other atoms' shares take in part of that weight.", "These states are calculated without spin–orbit coupling, which would split Cs 5p and W 5d.", "The remaining notes are on the crystal's structure and ground state.", "The gap in r²SCAN+U may be too narrow, but a U on Mo or W can also open a gap in a crystal that is really a metal.", "The magnetic orders were compared without spin–orbit coupling, which is strong on W, and can change which is lowest.", "r²SCAN+U can choose the wrong magnetic order, or give one to a crystal that really has none."], "caution": "Some of these results are doubtful; see the notes after them.", "values": {"filled_shells": {"Cs 5p": {"electrons_per_atom": 5.9, "centre_eV": -8.48, "lower_mark_eV": -8.6, "upper_mark_eV": -7.3}, "K 3p": {"electrons_per_atom": 6.0, "centre_eV": -13.3, "lower_mark_eV": -13.4, "upper_mark_eV": -13.2}, "W 5d": {"electrons_per_atom": 3.8, "centre_eV": -2.45, "lower_mark_eV": -6.0, "upper_mark_eV": 0.0}, "F 2p": {"electrons_per_atom": 5.7, "centre_eV": -4.83, "lower_mark_eV": -6.0, "upper_mark_eV": -4.1}}, "shares_within_0.3_eV_of_the_valence_band_top_percent": {"W 5d": 72, "F 2p": 26, "the rest": 2}, "shares_within_0.3_eV_of_the_conduction_band_bottom_percent": {"F 2p": 2, "W 5d": 1, "the rest": 97}, "shares_of_the_highest_filled_state_percent": {"W 5d": 70, "F 2p": 28, "the rest": 2}, "shares_of_the_lowest_empty_state_percent": {"W 5d": 1, "F 2p": 1, "the rest": 98}, "other_spins_edge_below_the_valence_band_top_eV": 3.91, "other_spins_edge_above_the_conduction_band_bottom_eV": 0.18, "top_and_bottom_have_opposite_spins": false}, "structure": {"cell": {"a": 6.388, "b": 6.857, "c": 10.833, "beta": 124.75}, "sites": [["Cs", "2a", 0, 0, 0], ["K", "4e", 0.2193, 0.0268, 0.7266], ["W", "2d", 0.5, 0, 0.5], ["F", "4e", 0.1997, 0.1452, 0.4829], ["F", "4e", 0.2295, 0.7186, 0.8757], ["F", "4e", 0.4408, 0.1324, 0.309]], "relaxed_in": "r²SCAN+U (U = 3 eV on W)", "starting_structure": "a calculated one from the Alexandria database"}, "ground_state": {"method": "r²SCAN+U", "program": "our DFT code", "energy_above_hull_meV_per_atom": 37, "magnetic_order": "ferromagnetic", "kind_of_order_is_decided_in_this_method": false}, "notes_on_the_results": {"notes": ["The highest energy at which Cs 5p holds most of the states is −8.37 eV, and the next band begins 1.80 eV above that. The highest energy at which K 3p holds most of the states is −13.17 eV, and the next band begins 4.50 eV above that.", "The rest of the states lies in shells that aren't named, such as most elements' outer s, or in no orbital, as between the atoms. At the conduction-band bottom it is so large that the named shells are a poor description. Most metals' empty p shells aren't projected on, so their neighbours' counts and shares take in part of that weight.", "The remaining notes are on the crystal's structure and ground state.", "The lowest calculated mixture of competing phases rests on the fitted energy of W, with which that metal's compounds are usually off by 0.1 eV for each of its atoms, and seldom by over 0.3. Alloys and other metal-rich compounds of W are left out in r²SCAN+U, and one of them might lower the mixture.", "The magnetic order is undecided, since the lowest states are too close to rank with confidence.", "The gap depends on the order: in r²SCAN+U and on the same k-points, another state, with opposed spins and no net moment, has a gap that is 0.09 eV wider."]}, "run_times": {"this_property": ["Our DFT code, r²SCAN+U single point with density of states (20 atoms, 48 k-points, 504-point k-mesh for the density of states, spin-polarised): 2.5 min on 16 vCPUs (Intel Xeon)."]}}